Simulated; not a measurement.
{"defect": "As in place of Ga (an antisite)", "place": "6.4 Å into the Al₀.₂₅Ga₀.₇₅As from interface 1, the (001) interface of GaAs under Al₀.₂₅Ga₀.₇₅As", "stack": "Al₀.₂₅Ga₀.₇₅As on GaAs(001)", "series": ["As on the Ga site of Al₀.₂₅Ga₀.₇₅As in a stack of Al₀.₂₅Ga₀.₇₅As on GaAs(001), by its depth at interface 1, the (001) interface of GaAs under Al₀.₂₅Ga₀.₇₅As"], "model": "The clean cell has 192 atoms and is 11.3 × 11.3 Å in the plane. It repeats 18 Å of GaAs and 16 Å of Al₀.₂₅Ga₀.₇₅As, with no vacuum. The cell is a coherent (001) superlattice of 18 Å of GaAs and 16 Å of Al₀.₂₅Ga₀.₇₅As, with GaAs's r²SCAN lattice constant in the plane (a = 5.668 Å). An alloy is ordered, so that each site's four neighbours have their sublattice's mean composition, and its band edges differ somewhat from a random one's. The alloy's cation planes are in turn pure Ga and half Al, so its nearest Al lies 3.5 Å from interface 1 and 0.7 Å from interface 2. It was built from the ideal lattices, and r²SCAN relaxed its atoms and its period.", "method": "Plane-wave PAW DFT in our DFT code, with waves that fade out about a cutoff of 510 eV and end at 561, the one k-point (¼, ¼, ¼) and 0.01 eV of Gaussian smearing. The meta-GGA r²SCAN and the screened hybrid HSE06 each relaxed all the atoms, at a fixed lattice. The learned potential PET-MAD, which knows no charge, relaxed 46 starts near this site and proposed 16 forms. Rough neutral single points, and then the relaxed states' orbitals, suggested which charges could be stable with the Fermi level between about -0.2 and 1.5 eV on HSE06's scale below. No charge past ±4 was tried, nor past ±2 in a cell that differs from the clean one only by an O atom or an added H. r²SCAN relaxed the likeliest forms, and some that were built by rule, with the charge +2, +1, 0, −1 or −2. In each charge that it held, it also relaxed any new form among the lowest two that another learned potential found from those forms and 32 or more distortions. That search had two rounds, whose starts and forms are counted together, repeats included. The second had more and other distortions, and handed up to twice as many forms to r²SCAN. HSE06 relaxed the lowest of them and further starts, with the charge +2, +1, 0, −1 or −2. Each charge's lowest state was then solved again, in every functional, with a free spin and a search for lower electronic states. A charge counts only if it stays at the defect. Its periodic images are removed by this study's own solution of Komsa and Pasquarello's model, with a Gaussian charge and a fitted dipole between layers of calculated permittivity, lined up at the far atoms. As a check, HSE06 relaxed each state again in a cell of twice the area, without that search. A layer's band edges are calculated apart, in the same functional on a k-mesh, and lined up by the potential at its inner atoms. They are the bulk material's, and lack a thin layer's confinement, though a monolayer's are those of the lone sheet. A crystal's have r²SCAN's shift from spin–orbit coupling, which nothing else has, and a glass's lie in the tails of its bands. No energy has vibrations or temperature.", "known_errors": "Against 10 measured levels of dangling bonds at Si and SiC under SiO₂, HSE06 was 0.58 eV off on average (28% of the gap). That failed our check, as it did no better between like cases than predicting no change. On Si its +1/0 levels were on average 0.31 eV too low (28%), and its 0/−1 levels 0.13 eV too high (12%). On SiC those of a C adatom over a second-layer C, which may not be the measured centre, were 2.01 eV too high (62%). Against 46 measured levels of main-group defects in bulk crystals, placed in the middle of such stacks' channels, HSE06 gave a value for 43, and was 0.13 eV off on average (7% of the gap). That missed our marks, but beat predicting no change between like cases. Against 24 measured levels of transition metals placed likewise, HSE06 was 0.18 eV off on average (13% of the gap). That passed our check. Against 7 measured valence offsets of heterojunctions, HSE06 was 0.12 eV off on average (23% of their size). That missed our marks, but beat predicting no change between like cases. HSE06's isotropic hyperfine couplings were a median of 22% from 9 measured ones. That missed our marks, but beat predicting no change between like cases. A 4×4 k-mesh moved r²SCAN's formation energies of seven defects by up to 0.03 eV (about 1%) in a stack on Si that is 12 Å wide, and a Si vacancy's by 0.18 eV (about 5%) in one of 11 Å. The search for forms had one round unless the method says two, and it can miss a lower one, above all in a glass. After one round, a harder search put some charge over 0.1 eV lower in r²SCAN in 18 of 70 random defects, by 0.55 eV on average (19% of those formation energies) and up to 1.3. After two, a third round did so in 8 of 50 others, by 0.47 eV on average (23% of those formation energies) and up to 1.0. A state with fewer than two unpaired electrons had our DFT code's light search for lower electronic states, and its standard one lowered none of 180 such states. In 139 defects, VASP's r²SCAN levels on the same structures differed by 0.02 eV on average (0.8% of the first layer's HSE06 gap).", "notes": ["At a level outside the gap of GaAs, one of the two charges would in time give its carrier to those bands. It stays at the defect here, since this thin cell's gap is wider or its own atoms hold it."], "conventions": "Edges, levels and orbitals count from each functional's own valence edge of GaAs, where that layer comes nearest to the defect. A formation energy has the Fermi level there, and exchanges atoms with grey As and α-Ga. A solid element has its r²SCAN structure, with rVV10 for As, a dense k-mesh, and no spin unless it's Cr, Mn, Fe, Co or Ni. A hybrid's energy for a metal is a doubtful zero, as the program often warned there of an unstable state, and its search lowered Co and Ni by 0.1 to 0.3 eV an atom. Atoms keep their numbers in the clean stack. The near atoms' places count from the defect's centre, with z across the layers. Each is at its periodic image nearest that, so a bond may cross the cell's edge. An IAO charge is an atom's charge in our DFT code's intrinsic atomic orbitals. A distortion includes any shift of whole layers against each other, which so small a cell can exaggerate.", "the_site_in_the_clean_stack_in_HSE06": {"atoms": [{"atom": "Ga137", "bonds_angstrom": ["As 2.456", "As 2.456", "As 2.456", "As 2.456"], "bond_angles_degrees": [109.4, 109.4, 109.4, 109.4, 109.6, 109.7], "iao_charge": 0.09}]}, "band_edges_eV": {"HSE06": {"GaAs": {"valence": 0.0, "conduction": 1.25}, "Al₀.₂₅Ga₀.₇₅As": {"valence": -0.14, "conduction": 1.44}}, "HISS": {"GaAs": {"valence": 0.0, "conduction": 1.62}, "Al₀.₂₅Ga₀.₇₅As": {"valence": -0.15, "conduction": 1.8}}, "TASK": {"GaAs": {"valence": 0.0, "conduction": 1.56}, "Al₀.₂₅Ga₀.₇₅As": {"valence": -0.16, "conduction": 1.76}}, "r²SCAN": {"GaAs": {"valence": 0.0, "conduction": 0.85}, "Al₀.₂₅Ga₀.₇₅As": {"valence": -0.13, "conduction": 1.06}}, "G₀W₀ from HSE06, in the bulk crystal, on HSE06's scale, with no like correction to the defect's levels": {"known_error": "G₀W₀'s edges aren't shown to be better than the hybrids'. It has no vertex terms or vibrations, its gap of Si is 1.41 eV, or 26% over the 1.12 measured at room temperature, and a start from r²SCAN made seven crystals' gaps 6 to 15% narrower.", "GaAs": {"valence": -0.58, "conduction": 0.91}, "Al₀.₂₅Ga₀.₇₅As": {"valence": -0.73, "conduction": 1.12}}}, "lowest held charges as the Fermi level rises through the gap of GaAs": {"HSE06": ["+2", "+1", "0"], "HISS": ["+2", "+1", "0"], "TASK": ["+2", "+1", "0", "−1"], "r²SCAN": ["+2", "+1", "0"]}, "charge_transition_levels": [{"charges": "+2/+1", "eV": {"HSE06": 0.28, "HISS": 0.45, "TASK": 0.18, "r²SCAN": 0.01}, "against GaAs": {"in the gap": ["HSE06", "HISS", "TASK", "r²SCAN"]}, "in_HSE06": {"both_charges_can_be_the_lowest": true, "mass_weighted_distortion_angstrom_root_u": 1.8, "from the edges of GaAs, eV": {"over_valence": 0.28, "under_conduction": 0.97}, "from the edges of Al₀.₂₅Ga₀.₇₅As, eV": {"over_valence": 0.41, "under_conduction": 1.16}, "at the fixed atoms of charge +2": {"vertical_level_eV": 0.44, "relaxation_energy_eV": 0.17}, "at the fixed atoms of charge +1": {"vertical_level_eV": 0.12, "relaxation_energy_eV": 0.16}, "eV in a cell of twice the area": 0.3}}, {"charges": "+1/0", "eV": {"HSE06": 0.64, "HISS": 0.85, "TASK": 0.6, "r²SCAN": 0.4}, "against GaAs": {"in the gap": ["HSE06", "HISS", "TASK", "r²SCAN"]}, "in_HSE06": {"both_charges_can_be_the_lowest": true, "mass_weighted_distortion_angstrom_root_u": 1.6, "from the edges of GaAs, eV": {"over_valence": 0.64, "under_conduction": 0.6}, "from the edges of Al₀.₂₅Ga₀.₇₅As, eV": {"over_valence": 0.78, "under_conduction": 0.79}, "at the fixed atoms of charge +1": {"vertical_level_eV": 0.77, "relaxation_energy_eV": 0.13}, "at the fixed atoms of charge 0": {"vertical_level_eV": 0.52, "relaxation_energy_eV": 0.13}, "eV in a cell of twice the area": 0.68}}, {"charges": "0/−1", "eV": {"HSE06": 1.6, "HISS": 1.83, "TASK": 1.56, "r²SCAN": 1.38}, "against GaAs": {"over the conduction edge": ["HSE06", "HISS", "r²SCAN"], "in the gap": ["TASK"]}, "in_HSE06": {"both_charges_can_be_the_lowest": true, "mass_weighted_distortion_angstrom_root_u": 10.2, "note": "The two charges differ in their bonds, so the distortion and any relaxation energy include that rebonding, which may have a barrier.", "from the edges of GaAs, eV": {"over_valence": 1.6, "under_conduction": -0.35}, "from the edges of Al₀.₂₅Ga₀.₇₅As, eV": {"over_valence": 1.73, "under_conduction": -0.16}, "at the fixed atoms of charge −1": {"vertical_level_eV": 1.05, "relaxation_energy_eV": 0.55}, "eV in a cell of twice the area": 1.63}}], "U = E(q+1) + E(q−1) − 2E(q), in eV, by q": {"+1": {"HSE06": 0.37, "HISS": 0.4, "TASK": 0.42, "r²SCAN": 0.38}, "0": {"HSE06": 0.95, "HISS": 0.98, "TASK": 0.96, "r²SCAN": 0.98}, "−1": {"r²SCAN": -0.07}}, "charge_states": [{"charge": "+2", "formation_energy_eV": {"HSE06": 1.57, "HISS": 1.43, "r²SCAN": 1.98}, "in_HSE06": {"net_spin_moment_mu_B": 0, "atoms": [{"atom": "As193", "bonds_angstrom": {"As145": 2.474, "As129": 2.474, "As135": 2.474, "As151": 2.474}, "bond_angles_degrees": [108.9, 109.2, 109.3, 109.7, 109.8, 109.9], "iao_charge": 0.31}], "new_bonds_angstrom": {"As129–As193": 2.47, "As135–As193": 2.47, "As145–As193": 2.47, "As151–As193": 2.47}, "largest_move_of_a_host_atom_angstrom": {"within 5 Å": 0.08, "beyond": 0.04}, "localised_orbitals": [{"eV": 0.41, "spin": "both", "filling": 0.0, "share_on_the_near_atoms": 0.73, "largest_shares": {"As129": 0.13, "As135": 0.13, "As193": 0.12, "As145": 0.11}}], "included_correction_for_periodic_images_eV": 0.12, "near_atoms_angstrom": {"As193": [0.0, 0.0, 0.04], "As129": [1.42, -1.42, -1.4], "As135": [-1.43, 1.42, -1.4], "As145": [1.44, 1.42, 1.46], "As151": [-1.44, -1.43, 1.46], "Al122": [0.05, 2.85, -2.84], "Al121": [-0.06, -2.85, -2.84], "Ga125": [2.85, 0.06, -2.84], "Ga127": [-2.86, -0.06, -2.84], "Ga141": [2.85, -2.86, 0.08], "Ga144": [-2.86, 2.86, 0.08], "Ga142": [2.86, 2.86, -0.03], "Ga143": [-2.86, -2.87, -0.03], "Al154": [-0.05, 2.85, 2.89], "Al153": [0.05, -2.85, 2.89], "Ga157": [2.85, -0.06, 2.92], "Ga159": [-2.86, 0.06, 2.92]}}, "change of HSE06's formation energy in a cell of twice the area, eV": 0.0}, {"charge": "+1", "formation_energy_eV": {"HSE06": 1.85, "HISS": 1.88, "r²SCAN": 1.99}, "in_HSE06": {"net_spin_moment_mu_B": 1, "atoms": [{"atom": "As193", "bonds_angstrom": {"As151": 2.522, "As145": 2.523, "As129": 2.554, "As135": 2.554}, "bond_angles_degrees": [108.3, 109.3, 109.3, 109.5, 109.6, 110.8], "iao_charge": 0.22}], "new_bonds_angstrom": {"As129–As193": 2.55, "As135–As193": 2.55, "As145–As193": 2.52, "As151–As193": 2.52}, "largest_move_of_a_host_atom_angstrom": {"within 5 Å": 0.11, "beyond": 0.03}, "hirshfeld_spins": {"As135": 0.17, "As129": 0.17, "As145": 0.11, "As151": 0.11}, "hyperfine_couplings_MHz": [{"atom": "As193", "isotope": "As-75", "isotropic": 2779.2, "principal_values": [2765.2, 2784.8, 2787.6]}, {"atom": "As135", "isotope": "As-75", "isotropic": 232.9, "principal_values": [170.2, 171.6, 357.0]}, {"atom": "As129", "isotope": "As-75", "isotropic": 232.2, "principal_values": [169.7, 171.2, 355.8]}, {"atom": "As145", "isotope": "As-75", "isotropic": 78.0, "principal_values": [34.5, 36.0, 163.5]}], "localised_orbitals": [{"eV": 0.15, "spin": "up", "filling": 1.0, "share_on_the_near_atoms": 0.73, "largest_shares": {"As135": 0.15, "As129": 0.14, "As193": 0.11, "As145": 0.1}}, {"eV": 0.74, "spin": "down", "filling": 0.0, "share_on_the_near_atoms": 0.72, "largest_shares": {"As129": 0.14, "As135": 0.14, "As193": 0.11, "As145": 0.1}}], "included_correction_for_periodic_images_eV": 0.03, "near_atoms_angstrom": {"As193": [0.0, 0.0, 0.02], "As145": [1.45, 1.44, 1.5], "As151": [-1.45, -1.44, 1.5], "As129": [1.48, -1.49, -1.43], "As135": [-1.49, 1.49, -1.43], "Al122": [0.02, 2.85, -2.83], "Al121": [-0.02, -2.85, -2.83], "Ga125": [2.86, 0.02, -2.83], "Ga127": [-2.86, -0.02, -2.83], "Ga142": [2.85, 2.85, 0.0], "Ga143": [-2.85, -2.85, 0.0], "Al154": [-0.04, 2.85, 2.89], "Ga141": [2.87, -2.87, 0.06], "Al153": [0.03, -2.85, 2.89], "Ga144": [-2.87, 2.87, 0.06], "Ga157": [2.86, -0.04, 2.91], "Ga159": [-2.86, 0.04, 2.91]}}, "change of HSE06's formation energy in a cell of twice the area, eV": 0.02}, {"charge": "0", "formation_energy_eV": {"HSE06": 2.49, "HISS": 2.73, "r²SCAN": 2.39}, "in_HSE06": {"net_spin_moment_mu_B": 0, "atoms": [{"atom": "As193", "bonds_angstrom": {"As151": 2.563, "As145": 2.564, "As135": 2.611, "As129": 2.611}, "bond_angles_degrees": [106.6, 109.3, 109.4, 109.4, 109.5, 112.6], "iao_charge": 0.17}], "new_bonds_angstrom": {"As129–As193": 2.61, "As135–As193": 2.61, "As145–As193": 2.56, "As151–As193": 2.56}, "largest_move_of_a_host_atom_angstrom": {"within 5 Å": 0.18, "beyond": 0.04}, "localised_orbitals": [{"eV": 0.55, "spin": "both", "filling": 1.0, "share_on_the_near_atoms": 0.73, "largest_shares": {"As129": 0.15, "As135": 0.15, "As193": 0.11, "As145": 0.1}}], "included_correction_for_periodic_images_eV": 0.0, "near_atoms_angstrom": {"As193": [0.0, 0.0, 0.0], "As151": [-1.46, -1.45, 1.53], "As145": [1.46, 1.45, 1.53], "As135": [-1.54, 1.54, -1.45], "As129": [1.53, -1.54, -1.45], "Ga142": [2.83, 2.83, 0.02], "Ga143": [-2.84, -2.84, 0.02], "Ga125": [2.86, -0.02, -2.82], "Al122": [-0.02, 2.86, -2.83], "Ga127": [-2.86, 0.01, -2.82], "Al121": [0.02, -2.86, -2.83], "Al153": [0.02, -2.85, 2.89], "Al154": [-0.02, 2.85, 2.89], "Ga157": [2.85, -0.02, 2.9], "Ga159": [-2.86, 0.02, 2.9], "Ga141": [2.88, -2.88, 0.04], "Ga144": [-2.88, 2.88, 0.04]}}, "change of HSE06's formation energy in a cell of twice the area, eV": 0.06, "higher_forms_without_the_electronic_search": {"r²SCAN": [{"eV_higher": 0.41, "net_spin_moment_mu_B": 0, "new_bonds_angstrom": {"As129–As193": 2.46, "As135–As193": 2.46, "As151–As193": 2.46}}]}}, {"charge": "−1", "formation_energy_eV": {"HSE06": 4.09, "HISS": 4.56, "r²SCAN": 3.77}, "in_HSE06": {"net_spin_moment_mu_B": 1, "atoms": [{"atom": "As193", "bonds_angstrom": {"As151": 2.506, "As129": 2.509, "As135": 2.524}, "bond_angles_degrees": [116.7, 118.7, 121.9], "iao_charge": 0.04}], "new_bonds_angstrom": {"As129–As193": 2.51, "As135–As193": 2.52, "As151–As193": 2.51}, "largest_move_of_a_host_atom_angstrom": {"within 5 Å": 0.26, "beyond": 0.07}, "hirshfeld_spins": {"As193": 0.31, "As135": 0.1, "As129": 0.1, "As151": 0.08}, "hyperfine_couplings_MHz": [{"atom": "As193", "isotope": "As-75", "isotropic": 1206.9, "principal_values": [1085.2, 1089.6, 1445.7]}, {"atom": "As135", "isotope": "As-75", "isotropic": 167.6, "principal_values": [135.2, 136.0, 231.6]}, {"atom": "As129", "isotope": "As-75", "isotropic": 103.3, "principal_values": [69.8, 71.5, 168.5]}, {"atom": "As151", "isotope": "As-75", "isotropic": 42.9, "principal_values": [15.5, 16.3, 96.9]}], "localised_orbitals": [{"eV": 0.27, "spin": "down", "filling": 1.0, "share_on_the_near_atoms": 0.71, "largest_shares": {"As193": 0.2, "As145": 0.12, "As129": 0.1, "As135": 0.09}}, {"eV": 1.07, "spin": "up", "filling": 1.0, "share_on_the_near_atoms": 0.71, "largest_shares": {"As193": 0.23, "As135": 0.12, "As129": 0.11, "As151": 0.09}}], "included_correction_for_periodic_images_eV": 0.05, "near_atoms_angstrom": {"As193": [-0.58, -0.64, -0.63], "As145": [1.26, 1.25, 1.33], "As135": [-1.53, 1.54, -1.47], "As151": [-1.49, -1.5, 1.55], "As129": [1.6, -1.55, -1.46], "Ga142": [2.75, 2.75, 0.14], "Al154": [0.1, 2.77, 2.81], "Al121": [-0.01, -2.82, -2.78], "Ga157": [2.77, 0.1, 2.82], "Al122": [0.01, 2.87, -2.81], "Ga125": [2.89, 0.03, -2.8], "Ga127": [-2.89, 0.03, -2.83], "Al153": [0.04, -2.84, 2.89], "Ga159": [-2.83, 0.04, 2.9], "Ga144": [-2.85, 2.88, 0.07], "Ga143": [-2.88, -2.88, 0.06], "Ga141": [2.92, -2.86, 0.09]}}, "change of HSE06's formation energy in a cell of twice the area, eV": 0.09, "higher_forms_without_the_electronic_search": {"r²SCAN": [{"eV_higher": 0.1, "net_spin_moment_mu_B": 1, "new_bonds_angstrom": {"As129–As193": 2.55, "As145–As193": 2.51, "As151–As193": 2.5}}]}}], "HSE06's levels beyond that range, without the electronic search, eV": {"−1/−2": 1.65}, "agreement_of_the_functionals": {"formation_energies_of_one_sign": "4 of 4"}, "run_times": ["r²SCAN relaxation in our DFT code (192 atoms): 116 s on 16 vCPUs (AMD EPYC).", "search of the defect's forms with the learned potential PET-MAD, 2 runs (192 atoms): 49 to 100 s each on 16 vCPUs (Intel Xeon).", "r²SCAN single point with a search for lower states in our DFT code (192 atoms): 127 s on 32 vCPUs (AMD EPYC).", "r²SCAN rough single points on the proposed forms in our DFT code, 3 runs (192 atoms): 293 to 299 s each on 16 vCPUs (AMD EPYC 9755, Intel Xeon 6975P-C).", "r²SCAN relaxation in our DFT code, 30 runs (192 atoms): 12 to 28 s each on one H100.", "relaxations with a learned potential, and not DFT, 10 runs (192 atoms): 4 to 9 s each on one shared H100.", "r²SCAN single point with a search for lower states in our DFT code, 5 runs (192 atoms): 15 to 26 s each on one H100.", "HSE06 relaxation in our DFT code (192 atoms): 215 s on 32 vCPUs (AMD EPYC).", "HSE06 single point with a search for lower states in our DFT code, 10 runs (192 atoms): 54 to 66 s each on one H100.", "HSE06 relaxation in our DFT code, 9 runs (192 to 384 atoms): 19 to 137 s each on one H100.", "HISS single point with a search for lower states in our DFT code, 5 runs (192 atoms): 66 to 76 s each on one H100.", "TASK single point with a search for lower states in our DFT code, 4 runs (192 atoms): 15 to 24 s each on one H100.", "TASK single point with a search for lower states in our DFT code (192 atoms): 129 s on 32 vCPUs (AMD EPYC).", "HSE06 relaxation in our DFT code (384 atoms): 46 s on one H200."]}